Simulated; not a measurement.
{"formula": "MgGeN2", "space_group": "Pna2_1", "property": "point defect", "of": {"defect": "Ge on N's site", "site": ["N", "4a", 0.1006, 0.1439, 0.406]}, "method": {"name": "DD-RSH-CAM supercell at one k-point, with the atoms held where r²SCAN left them after a search in PBEsol, and corrected for its size, with a higher spin's energy counted from its closed shell's by a second code", "program": "VASP 6.6.1, with our DFT code for the band gap and the permittivities, our DFT code for the energy of a higher spin against its closed shell, and pydefect 0.10.1 for the correction", "known_error": "This sort of defect wasn't checked systematically, but donors' levels deeper than 0.1 eV were 0.4 eV from measured ones on average, and anion vacancies' 0.2 eV. None of those checks against measurement had a state whose energy was counted from its closed shell's by a second code, as one is here."}, "notes": ["The remaining notes are on the crystal's structure and ground state.", "The gap in r²SCAN is typically 20 to 30% too narrow, by our tests."], "caution": "Some of these results are doubtful; see the notes after them.", "values": {"host_band_gap_eV": 4.86, "stable_charges": [3, 2, 1, 0, -1], "further_charges_may_be_stable": true, "transition_levels": [{"charges": "+3/+2", "above_valence_band_eV": null, "below_conduction_band_eV": null}, {"charges": "+2/+1", "above_valence_band_eV": 1.28, "below_conduction_band_eV": 3.58}, {"charges": "+1/0", "above_valence_band_eV": null, "below_conduction_band_eV": null}, {"charges": "0/-1", "above_valence_band_eV": 3.3, "below_conduction_band_eV": 1.56}]}, "structure": {"cell": {"a": 5.497, "b": 6.606, "c": 5.171}, "sites": [["Mg", "4a", 0.0849, 0.1234, 0], ["Ge", "4a", 0.0736, 0.6258, 0.0078], ["N", "4a", 0.0598, 0.6066, 0.3673], ["N", "4a", 0.1006, 0.1439, 0.406]], "relaxed_in": "r²SCAN", "starting_structure": "a calculated one from the Materials Project"}, "ground_state": {"method": "r²SCAN", "program": "our DFT code", "energy_above_hull_meV_per_atom": 0, "magnetic_order": "none"}, "notes_on_the_results": {"notes": ["Charges from +3 to −1 were calculated, in a supercell of 64 atoms whose images lie 10.0 Å apart. There, at one mean-value k-point, away from Γ, VASP relaxed 17 defect structures with PBEsol, and then, with r²SCAN, the best at each charge that the defect held. A relaxation stops, often at its first step in the second functional, once it is predicted to gain under 4 meV more in the first or 8 meV in the second, and that gain is counted. One that runs out of steps may have up to 50 meV left. The size correction (after Kumagai and Oba) uses a static permittivity of 8.0 to 9.4 by axis. Of two sites it is on the one that is lowest at a charge of −1, by 0.57 eV in PBEsol. Its other charges were started only there, and on another site its levels may differ.", "VASP then ran DD-RSH-CAM on five of the defect's structures and on the perfect cell, with the atoms held. Those are the states that were stable in r²SCAN or might become so, and the hybrid hasn't tested any other charge. The valence-band top is the perfect cell's highest level, moved by r²SCAN's step from its k-point to the true top, and the gap of 4.9 eV is DD-RSH-CAM's by our DFT code. DD-RSH-CAM's share of exact exchange falls from 100% at short range to 22% at long range, which is the inverse of the crystal's electronic permittivity, and is half way between at 0.4 Å.", "As the Fermi level rises through the gap, the defect's charge seems to go from +3 to +2, then +1, then 0, then −1. (+2/+1) lies 1.28 eV above the valence-band top and 3.58 eV below the conduction-band bottom. (0/−1) lies 3.30 eV above the valence-band top and 1.56 eV below the conduction-band bottom.", "At a charge of −1, it has 2 Ge at 2.22 Å and 2 Mg at 2.36 to 2.42 Å, where N had 2 Ge at 1.87 Å and 2 Mg at 2.10 Å, and lies 0.3 Å off the site. At a charge of 0, with one unpaired electron and 58% of the atoms' spin on one Ge, it has 2 Ge at 2.27 Å and 2 Mg at 2.45 Å, where N had 2 Ge at 1.87 Å and 2 Mg at 2.10 Å, and lies 0.4 Å off the site. At a charge of +1, with two unpaired electrons and 45% of the atoms' spin on one Ge, it has 2 Ge at 2.30 Å and 2 Mg at 2.50 to 2.53 Å, where N had 2 Ge at 1.87 Å and 2 Mg at 2.10 Å, and lies 0.3 Å off the site, and one Mg atom has moved 0.7 Å away from the defect's site. At a charge of +2, with one unpaired electron and 42% of the atoms' spin on one Ge, it has 2 Ge at 2.29 to 2.35 Å, 2 Mg at 2.48 to 2.75 Å and 1 N at 2.76 Å, where N had 2 Ge at 1.87 Å and 2 Mg at 2.10 Å, and lies 0.5 Å off the site, and one Mg atom has moved 0.8 Å away from the defect's site. At a charge of +3, it has 2 N at 2.12 to 2.17 Å and 1 Ge at 2.44 Å, where N had 2 Ge at 1.87 Å and 2 Mg at 2.10 Å, and lies 1.2 Å off the site, and one Mg atom has moved 1.7 Å away from the defect's site.", "Where a closed shell's last filled and first empty orbitals lay close in energy and were at least partly localised, our DFT code relaxed it in r²SCAN both without spin and as a triplet. For the charge of +1, where they lay 0.62 eV apart, the triplet was then relaxed in VASP too, and there it lies 0.13 eV lower than the closed shell, and so takes its place. So the spin at +1 is unsure in r²SCAN. Our DFT code then ran DD-RSH-CAM on both spins, each held at its own structure in r²SCAN. The higher spin's energy is VASP's for the closed shell plus our DFT code's difference, and its atoms' spins are our DFT code's, by Hirshfeld's partition. In DD-RSH-CAM the triplet at +1 is 0.17 eV lower than the closed shell, and takes its place. No state with opposed spins and no net moment was sought.", "Where this defect's charge is +3, an atom has left its site, or a carrier lies some way off, so the defect has no clear centre. The size correction's point charge is then put at whichever of several places, among the defect's parts, makes the correction largest. One point charge describes so extended a defect only roughly, so that energy and its levels are less sure.", "Each charge's spin was chosen in PBEsol, unless a triplet was run as above, and at a k-point that splits degenerate levels, so a higher one may be the true one. Only the nearest neighbours are listed, so longer bonds may be left out.", "The study in r²SCAN has these doubts, which the hybrid hasn't tested. A separate search, for the crystal's doping limits, found this defect lower, with a formation energy at the valence-band top of −1.16 eV at a charge of +5, −0.20 eV at +4 and 0.65 eV at +3, though perhaps on another site. So a stable charge or a level may be missing or wrong here.", "At one or more charges, the potentials at the distant atoms, on which the correction for the supercell's size is aligned, disagree among themselves. So that correction is unusually uncertain there, and the values that it's likeliest to spoil aren't given.", "With two or more holes, this defect may have a lower structure than the search found, since the atoms around it can then bond or move in more ways than were tried. So the values that this is likeliest to change aren't given, and the others are for the structures that were found.", "The remaining notes are on the crystal's structure and ground state.", "An estimate puts this formula's other structure higher. It rests on a stored DFT result in our DFT code's r²SCAN+rVV10, shifted by a fit to the scale of our DFT code's r²SCAN. Only the shift depends on a structure that a learned potential relaxed."]}, "run_times": {"this_property": ["Our DFT code, r²SCAN DFPT permittivity and Born charges with their ground state (16 atoms, 54 k-points, 54-point k-mesh for the density and further k-points of its own for the field's response): 29 s on 16 vCPUs (Intel Xeon).", "Our DFT code, RPA@r²SCAN dielectric matrix at one q-point with its ground state (16 atoms, 2 k-points, 783 empty bands, 150 eV screening cutoff): 13 s on 16 vCPUs (AMD EPYC).", "Our DFT code, DD-RSH-CAM single point (16 atoms, 36 k-points): 28 s on 16 vCPUs (AMD EPYC).", "Our DFT code, DD-RSH-CAM's screened stand-in single point with band energies (16 atoms, 36 k-points, bands at 1 k-point): 35 s on 16 vCPUs (AMD EPYC).", "Our DFT code, r²SCAN single point (16 atoms, 54 k-points): 16 s on 4 vCPUs (AMD EPYC).", "Our DFT code, HSE06 single point with band energies (16 atoms, 36 k-points, bands at 1 k-point): 32 s on 16 vCPUs (Intel Xeon).", "Our DFT code, r²SCAN single point with band energies (16 atoms, 108 k-points, bands at 4 k-points): 24 s on 4 vCPUs (AMD EPYC).", "Our DFT code, r²SCAN DFPT Γ-point phonons, permittivity and Born charges with their ground state (16 atoms, 54 k-points, 54-point k-mesh for the density and further k-points of its own for the field's response): 37 s on 16 vCPUs (AMD EPYC).", "pydefect, finite-size charge corrections, 25 runs: 2 to 3 s each on 4 vCPUs, summing to 53 s.", "Our DFT code, r²SCAN relaxation of a supercell's atoms, to compare its spins, 2 runs (64 atoms, 1 k-point): 34 s (3 steps) and 2.0 min (spin-polarised, 5 steps) on 4 vCPUs (Intel Xeon).", "Our DFT code, DD-RSH-CAM single point of a supercell, to compare its spins, 2 runs (64 atoms, 1 k-point): 4.8 min and 9.6 min (spin-polarised) on 4 vCPUs (Intel Xeon).", "Its runs, timed or not, include those on the perfect crystal, and the semilocal search for the defect's structures."]}}